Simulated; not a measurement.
{"formula": "Ba2SrCo2O6", "space_group": "R-3m", "property": "phonon spectrum", "method": {"name": "harmonic phonons by finite displacements in r²SCAN+U", "program": "Our DFT code for the forces and phonopy 4.13 for the interpolation, with our own scripts for the force constants and sums", "known_error": "In our tests of r²SCAN, 11 of 136 crystals with a measured structure had an imaginary mode, and in 7 crystals whose lowest mode was at 20i to 73i cm⁻¹, VASP's lay within 9 cm⁻¹ of it."}, "notes": ["The force constants are from frozen waves at 6 distinct wavevectors, on a superlattice that is at least 12 Å across.", "Its magnetic state has less symmetry than its space group, as has any distortion that comes with it, which can split modes, and where it makes two kinds of one named point, the softer is listed.", "The LO–TO splitting is from Born charges and ε∞ found by perturbation theory in our DFT code with PBEsol+U, on the crystal as relaxed in PBEsol+U, with a U of 3.32 eV on Co, so the longitudinal modes and the highest frequency are less sure than the rest.", "The optical frequencies at Γ are without the shift of the longitudinal modes.", "The zone's boundary is listed only where a wave doubles the cell.", "The dispersion's lines are in the reciprocal axes of the conventional cell, and run from Γ up to the wave that doubles the primitive cell. A point with * is interpolated, which is least sure for the lowest branches, and can make a real mode imaginary. At ζ = 0 the longitudinal modes have their shift for that direction. The moments make some equivalent directions unlike. Each line is only one of those, and its indices don't say which.", "A negative frequency is an imaginary one.", "Wavevectors q are in the reciprocal axes of the conventional cell.", "The remaining notes are on the crystal's structure and ground state.", "In our tests on oxides, the gap in r²SCAN with a U missed measured ones by 0.5 eV on average, and was about as often too wide as too narrow.", "r²SCAN+U can choose the wrong magnetic order, or give one to a crystal that really has none."], "caution": "Some of these results are doubtful; see the notes after them.", "values": {"has_imaginary_modes": true, "most_imaginary_frequency_cm-1": -132, "most_imaginary_at": "Γ", "highest_frequency_cm-1": 784, "optical_frequencies_at_gamma_cm-1": [-132, -91, 44, 45, 51, 52, 95, 101, 101, 110, 142, 142, 146, 191, 209, 210, 230, 230, 247, 248, 267, 283, 284, 354, 694, 694, 695, 696, 733, 755], "highest_longitudinal_frequency_at_gamma_cm-1": 765, "frequencies_at_zone_boundary_cm-1": {"q = (0, 0, 3/2)": [-126, -99, 30, 30, 49, 49, 78, 78, 82, 83, 86, 89, 108, 137, 137, 138, 178, 222, 223, 232, 233, 242, 242, 279, 280, 367, 380, 690, 690, 700, 700, 745, 749], "q = (0, 1/2, 1)": [-73, -22, 25, 48, 69, 74, 75, 96, 110, 124, 127, 129, 141, 142, 143, 150, 182, 199, 201, 218, 230, 253, 260, 278, 279, 319, 327, 692, 694, 713, 736, 750, 763], "q = (1/2, 0, 1/2)": [-68, 23, 26, 39, 55, 79, 90, 92, 100, 101, 118, 122, 139, 143, 148, 154, 177, 183, 214, 215, 238, 252, 261, 275, 292, 310, 335, 689, 697, 717, 725, 740, 783]}, "dispersion_cm-1": {"(ζ, 0, 0)": {"ζ = 0": [-132, -91, 0, 0, 0, 44, 45, 51, 95, 95, 101, 101, 110, 142, 146, 186, 191, 210, 230, 230, 235, 247, 248, 267, 283, 284, 354, 694, 695, 696, 733, 755, 765], "ζ = 3/4*": [-97, -63, 39, 53, 56, 58, 75, 79, 91, 100, 102, 112, 125, 137, 139, 162, 172, 205, 218, 230, 240, 242, 246, 277, 287, 332, 349, 689, 698, 708, 725, 743, 763], "ζ = 3/2": [-72, -20, 26, 48, 69, 74, 75, 96, 110, 126, 127, 129, 142, 142, 143, 151, 182, 200, 202, 218, 230, 253, 260, 278, 279, 319, 327, 692, 693, 715, 738, 751, 764]}, "(ζ, ζ, 0)": {"ζ = 0": [-132, -91, 0, 0, 0, 44, 45, 51, 95, 95, 101, 101, 110, 142, 146, 186, 191, 209, 230, 230, 236, 247, 248, 267, 283, 284, 354, 694, 695, 696, 733, 755, 765], "ζ = 1/3*": [-26, 39, 51, 71, 79, 80, 86, 93, 96, 109, 113, 122, 136, 137, 146, 157, 167, 195, 206, 242, 244, 246, 251, 260, 302, 310, 327, 693, 694, 718, 737, 740, 774], "ζ = 1/2": [-72, -20, 26, 48, 69, 74, 75, 96, 110, 126, 127, 129, 142, 142, 143, 151, 182, 200, 202, 218, 230, 253, 260, 278, 279, 319, 327, 692, 693, 715, 738, 751, 764]}, "(0, 0, ζ)": {"ζ = 0": [-132, -91, 0, 0, 0, 44, 45, 51, 52, 95, 101, 101, 114, 142, 142, 146, 191, 209, 210, 230, 230, 247, 248, 283, 284, 354, 380, 694, 694, 695, 696, 733, 755], "ζ = 3/4*": [-129, -95, 22, 22, 44, 45, 51, 62, 63, 94, 95, 96, 112, 139, 140, 144, 184, 214, 215, 234, 234, 243, 244, 281, 282, 361, 380, 691, 692, 698, 698, 738, 754], "ζ = 3/2": [-126, -99, 30, 30, 49, 49, 78, 78, 82, 83, 86, 89, 108, 137, 137, 138, 178, 222, 223, 232, 233, 242, 242, 279, 280, 367, 380, 690, 690, 700, 700, 745, 749]}}, "density_of_states": {"bin_width_cm-1": 40, "percent_of_modes": [4, 12, 14, 13, 5, 10, 10, 5, 4, 0, 0, 0, 0, 0, 0, 0, 0, 9, 6, 3], "percent_imaginary": 4.8}, "mean_frequency_cm-1": null, "zero_point_energy_meV_per_atom": null, "vibrational_entropy_J_per_K_mol_atoms": null, "isochoric_heat_capacity_J_per_K_mol_atoms": null}, "structure": {"cell": {"a": 6.043, "c": 18.739}, "sites": [["Ba", "6c", 0, 0, 0.205], ["Sr", "3a", 0, 0, 0], ["Co", "6c", 0, 0, 0.4224], ["O", "18h", 0.1652, 0.8348, 0.0937]], "relaxed_in": "r²SCAN+U (U = 2.3 eV on Co)", "starting_structure": "a calculated one from the Alexandria database"}, "ground_state": {"method": "r²SCAN+U", "program": "our DFT code", "energy_above_hull_meV_per_atom": 80, "magnetic_order": "antiferromagnetic"}, "notes_on_the_results": {"notes": ["There are imaginary modes at 6 of the 6 wavevectors that were calculated. The lowest calculated mode is 132i cm⁻¹ at Γ. It has 100% of its kinetic energy on O, and moves the atoms mostly perpendicular to c. O moves furthest. So the crystal would distort at 0 K, unless zero-point motion prevents it. Heat can make such a structure stable, which harmonic phonons can't show.", "The sums over the modes don't count as values, since they need every mode to be real. With every imaginary mode, which is 4.8% of all, taken as a real one of the same size, the sums over the zone give a mean frequency of 261 cm⁻¹, a zero-point energy of 48.5 meV per atom, and at 298 K an entropy of 31.3 and a heat capacity of 21.0 J/(K·mol of atoms). The lowest gap in the spectrum runs from 380 to 688 cm⁻¹.", "The forces are those of its calculated antiferromagnetic order at 0 K."]}, "run_times": {"this_property": ["Our DFT code, r²SCAN+U single point, 92 runs (spin-polarised): from 13 s (22 atoms, 64 k-points) to 2.4 min (44 atoms, 32 k-points) on 16 vCPUs, summing to 64 min.", "Our DFT code, PBEsol+U single point, 4 runs (22 atoms, spin-polarised): from 20 s (18 k-points, light settings) to 41 s (24 k-points) on 4 vCPUs (Intel Xeon), summing to 1.9 min.", "Our DFT code, PBEsol+U single point (22 atoms, 96 k-points, spin-polarised): 9 s on 16 vCPUs (AMD EPYC).", "Our DFT code, PBEsol+U search for the lowest filling of the orbitals, 2 runs (22 atoms, 8 k-points, spin-polarised, light settings): 26 to 40 s each on 4 vCPUs (Intel Xeon).", "Our DFT code, PBEsol+U relaxation (22 atoms, 24 k-points, spin-polarised, 6 steps): 22 s on 16 vCPUs (Intel Xeon).", "Our DFT code, PBEsol+U single point with band energies, 3 runs (22 atoms, 96 k-points, spin-polarised): from 15 s (bands at 10 k-points) to 44 s (bands at 39 k-points) on 16 vCPUs, summing to 83 s.", "Our DFT code, PBEsol+U DFPT permittivity and Born charges with their ground state (22 atoms, 48 k-points, further k-points of its own for the field's response, spin-polarised): 63 s on 16 vCPUs (Intel Xeon).", "phonopy, phonon spectrum and thermal properties from given force constants (11 atoms): 4 s on 4 vCPUs (AMD EPYC).", "phonopy, phonon density of states from given force constants (11 atoms): 2 s on 4 vCPUs (AMD EPYC).", "phonopy, phonon dispersion from given force constants (11 atoms): 2 s on 4 vCPUs (AMD EPYC).", "Together these used 18 vCPU-hours."]}}